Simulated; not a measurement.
{"material": "amorphous Al₃₂Zn₂₅P₂₃B₂₀ oxide", "nominal_atomic_percent": {"Al": 12.28, "B": 7.68, "O": 61.61, "P": 8.83, "Zn": 9.6}, "how_its_cells_were_made": "The learned potential PET-MAD-S 1.6 cooled 6 melts of about 102 atoms (starting temperature 3900 to 4200 K) at 110 K/ps, with its pressure corrected to DFT's, to 45% of their starting temperature, and then to 300 K in a few ps. VASP, in r²SCAN+rVV10 without spin, then relaxed each glass's atoms and volume at 0 K. Springs kept the hot anions from pairing. So fast a quench leaves more disorder than a real glass has, and the composition may really crystallise or unmix.", "cell": "Number 1 of 6. One cell's values scatter about the glass's.", "atoms_in_the_cell": {"Al": 13, "B": 8, "O": 64, "P": 9, "Zn": 10}, "structure": {"method": "A learned potential's quench, last relaxed in r²SCAN+rVV10 by our DFT code.", "cubic_cell_side_angstrom": 10.941, "positions_angstrom": {"Al": [[6.66, 1.79, 7.05], [0.22, 2.54, 9.77], [2.81, 7.08, 4.83], [8.46, 2.99, 0.76], [5.98, 6.89, 0.78], [2.17, 5.19, 9.91], [1.52, 1.9, 6.99], [0.27, 10.74, 5.1], [9.93, 4.74, 2.16], [10.81, 5.52, 8.65], [9.99, 8.45, 6.91], [10.79, 1.7, 1.36], [6.04, 7.81, 8.73]], "B": [[10.09, 9.35, 10.61], [4.01, 5.03, 0.45], [8.74, 6.8, 8.85], [0.16, 8.17, 4.59], [8.79, 6.16, 0.44], [9.47, 10.75, 2.99], [2.38, 6.44, 1.94], [0.08, 7.39, 1.2]], "O": [[2.92, 8.77, 8.74], [9.52, 2.87, 2.22], [10.01, 0.21, 1.83], [3.09, 5.53, 5.76], [7.38, 3.31, 7.4], [4.56, 1.4, 1.14], [2.94, 5.97, 0.72], [2.95, 6.21, 3.14], [6.94, 2.17, 0.81], [5.29, 5.29, 0.69], [1.03, 6.55, 9.65], [8.57, 4.76, 0.87], [0.97, 7.08, 4.69], [7.36, 3.27, 3.81], [5.46, 7.93, 10.39], [1.28, 7.22, 1.81], [6.25, 1.16, 3.0], [9.24, 6.24, 10.0], [0.18, 1.8, 8.19], [5.65, 5.56, 3.71], [1.19, 1.15, 5.53], [0.86, 5.41, 6.98], [10.8, 8.58, 0.62], [9.49, 3.15, 5.96], [1.31, 3.98, 4.33], [6.71, 1.44, 5.34], [8.21, 5.32, 6.2], [2.7, 8.26, 6.25], [3.45, 4.04, 10.61], [9.72, 0.45, 4.23], [4.81, 7.71, 7.5], [10.05, 6.42, 1.3], [0.56, 9.34, 4.07], [9.85, 7.04, 7.98], [2.63, 0.95, 7.99], [7.47, 6.94, 8.52], [4.9, 2.86, 4.37], [4.31, 0.12, 9.56], [0.09, 9.84, 6.67], [0.76, 4.17, 9.55], [7.09, 9.65, 6.17], [9.72, 2.26, 10.75], [9.52, 5.19, 3.77], [0.72, 4.37, 1.92], [0.96, 2.01, 2.77], [1.21, 1.83, 0.14], [4.18, 10.13, 7.14], [2.95, 3.46, 2.46], [2.39, 3.42, 6.89], [4.5, 7.7, 4.54], [3.0, 5.39, 8.3], [8.56, 9.7, 3.0], [7.7, 0.6, 7.78], [6.51, 9.54, 8.61], [8.79, 9.56, 10.6], [0.04, 9.79, 9.64], [9.81, 8.01, 5.21], [5.5, 7.68, 2.27], [7.73, 7.04, 0.82], [7.04, 7.4, 4.24], [6.39, 10.63, 1.02], [9.49, 4.38, 8.14], [5.03, 1.48, 7.58], [8.87, 9.41, 7.87]], "P": [[3.6, 8.65, 7.4], [6.25, 2.28, 4.16], [1.47, 3.44, 2.93], [2.36, 4.93, 6.99], [5.63, 7.12, 3.7], [8.65, 4.04, 6.9], [7.52, 10.04, 7.56], [4.04, 0.46, 8.12], [5.99, 1.13, 1.43]], "Zn": [[8.06, 8.96, 4.66], [10.58, 0.01, 8.19], [1.29, 8.37, 9.53], [2.97, 2.33, 0.66], [5.47, 9.89, 10.45], [7.67, 5.33, 4.36], [8.04, 9.08, 1.29], [0.01, 5.32, 5.04], [3.99, 4.49, 3.82], [9.29, 2.44, 4.18]]}}, "density": {"method": "The volume that VASP's r²SCAN+rVV10 gave after the learned potential's quench.", "known_error": "It was 4% from the measured density (root mean square) in 45 oxide glasses and dense films.", "g_per_cm3": 3.03}, "thermal_conductivity": {"method": "Calculated by the harmonic theory of Allen and Feldman, in r²SCAN+rVV10 without spin, by our plane-wave PAW DFT code. That relaxed the cell's atoms again at its volume, to 0.003 eV/Å, and found its force constants by perturbation theory, at 500 eV and Γ. They were interpolated to 4×4×4 wavevectors, with the long-ranged forces of the Born charges. A mode's diffusivity sums its couplings to the others by the heat flux, and we gave that sum's delta function a Gaussian's standard deviation of 1.5 meV, which is four spacings of the lower half of the modes. The modes have Bose–Einstein statistics, and the structure is frozen at every temperature. Anharmonicity, the long free paths of sound waves, any electrons' heat and a film's interfaces are left out.", "known_error": "It usually reads low, and it failed its check on films. For about 55 bulk oxide glasses at room temperature, it gave a median 0.8 of the measured value, and 0.65 to 1.1 for eight in ten. About a quarter of those were measured as diffusivities, which we multiplied by our own heat capacities. For 19 oxide and nitride films the median was 0.8 too, but that range was 0.5 to 1.6, and it predicted the changes between one laboratory's films no better than assuming none. In–Zn and In–Ga–Zn oxides read 0.45 to 0.75, and no oxide of Hf or Zr could be checked. Other temperatures are nearly unchecked, and the cold values can be much lower still, as Si₃N₄'s was at 100 K.", "at_300_k_w_per_m_k": 0.623, "along_x_y_and_z_at_300_k_w_per_m_k": [0.622, 0.578, 0.67], "by_temperature_w_per_m_k": {"100 K": 0.336, "150 K": 0.447, "200 K": 0.525, "250 K": 0.581, "300 K": 0.623, "400 K": 0.681, "500 K": 0.717, "600 K": 0.741}}, "dielectric_response": {"method": "Perturbation theory in r²SCAN+rVV10 by our DFT code, on a shifted 2×2×2 mesh, with the ions' part from the harmonic modes at Γ. One soft mode can dominate that part in a cell.", "known_error": "These weren't themselves checked against measurements. In 356 oxide cells both constants were a median 2% above those of a method in VASP, whose static constant erred by about 25% against measured oxides. That one was 1.6 to 1.8 times too high for five of nine films with much La or Zr, and only 0.4 to 0.6 of the four highest measured constants, those of Nb₂O₅, SrTa₂O₆, LaLuO₃ and a bismuth borate.", "electronic_dielectric_constant": 2.53, "static_dielectric_constant": 6.34, "mean_born_charges_e": {"Al": 2.72, "B": 2.22, "O": -1.64, "P": 3.46, "Zn": 2.09}}, "run_times": ["r²SCAN+rVV10 relaxation, perturbation theory with a field and Allen–Feldman sums in our DFT code (104 atoms): 431 s on 16 vCPUs (AMD EPYC)."]}